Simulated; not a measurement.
{"film": "amorphous TiSi₂O₆", "gas": "CO", "method": "Plane-wave PAW DFT in VASP 6.6.1, at Γ, in fixed periodic cells with one neutral molecule or atom of the gas. The learned potential PET-MAD-S 1.6, with D3, proposed the sites and paths, and chose the optimiser's steps. Any structure here was then relaxed on r²SCAN+rVV10's own forces, with a cutoff of 400 eV and VASP's standard PAW datasets for most non-metals. Those settings also gave the vibrations, and leave multiple bonds such as N₂'s about 1% too long. Energies are single points at those structures, with more accurate datasets and a cutoff of 600 eV, in r²SCAN+rVV10, rev-vdW-DF2, PBE0-D3(BJ) and r²SCAN. The last lacks long-range dispersion, and any of them may prefer another site or path than the first's. Spin is assumed to be absent. Energies have no zero-point or thermal term, unless they say so.", "cells": "The film is modelled by 5 periodic cells, with no surface, which were chosen from 8 for a low energy and a wide gap. They were quenched from the melt, with springs to keep hot anions from pairing: 3 by the learned potential NEP89, under 1 GPa, at a median of about 10 K/ps and 2 by the learned potential PET-MAD-S 1.6 at a median of about 300 K/ps. The learned potential PET-MAD-S 1.6 then annealed each briefly and kept whichever of 210 or more local disturbances lowered it, and r²SCAN+rVV10 relaxed it to zero stress. This case tried 5 of them, with their atoms relaxed again in VASP.", "check_against_measurements": "This case has no verdict of its own. r²SCAN+rVV10's medians, with zero-point energy, were compared with measurements by marks that were set beforehand. Plain, melt-quenched amorphous SiO₂ passes, against silica glass. For He, Ne, H₂, O₂, Ar and N₂ the barriers to diffusion are off by 0.11 eV (14%) on average, and the permeabilities, at 200 to 1,000 °C, by a factor of 5. With Kr too, the permeabilities' activation energies are off by 0.16 eV (19%). Ar's barriers are too high, and O₂'s and N₂'s too low. SiO₂ of ordinary density that was built by bond switching is too open: its permeabilities are about 30 times too high, and their activation energies just miss their mark of 25%. A looser set of four barriers to diffusion, whose real films may differ from these cells, is off by 44%, and misses its mark of 35%. He's in amorphous ZrSiO₄ is within 1%, and water's is too low by under 10% in SiO₂ and by about a quarter in porous SiCOH, but H₂'s in hydrogenated carbon is six times too high. Against membranes that probably have pores or defects, with no mark, the activation energies of He and H₂ in SiC:H are six to eight times too high, and in the most methylated SiCOH, He's is about 20% too high and CO₂'s a third of the measured one. So a deposited film may pass a gas far more easily than these cells do.", "known_errors": "These are of the barrier to permeation in r²SCAN+rVV10, with percentages of the values' mean size. A case's cells scatter by 0.42 eV (37%) on average, as a standard deviation, so a median of five is itself rough. In cells of 22 films, nearly all of light elements, eight k-points or single points in a second code (our DFT code) each moved it by under 0.01 eV (under 1%) on average. Relaxing at the final settings moved it by 0.02 eV (1%), mostly through one cell that fell by a fifth. In the learned potential, eight copies of the cell with one molecule lowered it by 0.04 eV (3%) on average, and by up to 0.12 eV, in the 20 that converged. A harder search from another seed gave the same value, to 0.03 eV, in 24 of 28 cells, a lower one in two, a higher one in one, and no path in one. ", "film_alone": {"atoms_in_a_cell": {"O": 72, "Si": 24, "Ti": 12}, "density_g_per_cm3": 2.49, "median_gap_at_Γ_eV": {"r²SCAN+rVV10": 3.71, "rev-vdW-DF2": 3.31, "PBE0-D3(BJ)": 5.78, "r²SCAN": 3.71}}, "definitions": "A cell's path is the lowest that was found on which the gas can go on without end, in any one direction, through the periodic film. A window is a narrow place between two voids, and a top is a maximum of the energy along a path. The barrier to permeation is the highest top's energy minus the free gas's, and is negative where the whole path lies below that. The barrier to diffusion is that top's energy minus the cell's lowest site's, for a gas that has come to equilibrium among the sites. The gas has to stay whole, with no new covalent bond, though it may bind to a metal's ion, and H₂O, NH₃, HF and H₂ to any cation. Nothing here includes pinholes, cracks, grain boundaries, pores wider than a cell or transport after a reaction, any of which can carry far more in a real film. The potential searched the windows, dropping any hop in which the gas reacts, and it alone shows that a path joins up. DFT converged those of its tops that could be the highest, and their rivals, and then relaxed to both sides of the highest. A ring is a loop of the film's bonds at that top. The gas is followed in straight lines from the top to the minima on both sides, and may cross the smallest ring well before or after the top, which counts only if that ring is still whole. A larger ring is also named if one was found around the gas at the top. A top's lowest vibration is taken for the one along the path, and is left out. The gas's vibrations are harmonic, with the film held. One whose force constant is negative or under 0.05 eV/Å² is listed as soft, and is raised to that wherever it's used. The film's strain energy is that of its atoms as they stand, with the gas taken away, minus the relaxed film's. Two of the film's atoms count as bonded up to 0.33 Å beyond their covalent radii's sum, but not a metal to a metal, Si or Ge, nor two cations that only share an edge. A bond is listed as broken or made only if their distance also changes by more than 0.5 Å.", "cells_with_a_value": 5, "median_barrier_to_permeation_eV": {"r²SCAN+rVV10": 0.92, "rev-vdW-DF2": 1.08, "PBE0-D3(BJ)": 1.02, "r²SCAN": 1.21}, "methods_with_dispersion_agree_on_that": {"on_the_sign": true, "spread_eV": 0.16, "as_a_percent_of_r²SCAN+rVV10's": 17}, "median_barrier_to_diffusion_eV": {"r²SCAN+rVV10": 1.29, "rev-vdW-DF2": 1.43, "PBE0-D3(BJ)": 1.41, "r²SCAN": 1.34}, "r²SCAN+rVV10's_medians_with_the_gas's_zero-point_energy_eV": {"permeation": 0.98, "diffusion": 1.32}, "rough_permeability": {"about": "By transition-state theory at each cell's highest top alone: (kT/h) × (q_top/q_gas) × exp(−E/kT) × L²/(3V) ÷ RT. E is the barrier to permeation with no zero-point energy, L the path's repeat and V the cell's volume. q_top is the partition function of the gas's vibrations there, less the lowest, and q_gas the free ideal gas's in a unit volume, both from the bottoms of their wells. Every method takes r²SCAN+rVV10's vibrations. For a dilute gas, the flux through a film is this times the difference in pressure, divided by the thickness. It leaves out other paths and tops, tunnelling, the film's own motion and any change in the film on heating. It's therefore uncertain by a power of ten at best, and by many where the barrier is high, the film is cold or the cells differ.", "median_log10_of_mol_per_m_s_Pa": {"25 °C": {"r²SCAN+rVV10": -32.3, "rev-vdW-DF2": -34.8, "PBE0-D3(BJ)": -34.0, "r²SCAN": -37.3}, "200 °C": {"r²SCAN+rVV10": -26.2, "rev-vdW-DF2": -27.8, "PBE0-D3(BJ)": -27.3, "r²SCAN": -29.3}, "400 °C": {"r²SCAN+rVV10": -23.0, "rev-vdW-DF2": -24.1, "PBE0-D3(BJ)": -23.8, "r²SCAN": -25.2}, "900 °C": {"r²SCAN+rVV10": -19.7, "rev-vdW-DF2": -20.3, "PBE0-D3(BJ)": -20.2, "r²SCAN": -21.0}}, "r²SCAN+rVV10's_in_each_cell": {"25 °C": [-32.3, -28.8, -34.4, -32.9, -30.9], "200 °C": [-26.2, -23.8, -27.4, -26.6, -25.3], "400 °C": [-23.0, -21.2, -23.8, -23.3, -22.4], "900 °C": [-19.7, -18.4, -20.0, -19.8, -19.3]}}, "by_cell": {"cell 1": {"search": "The potential tried 74 windows and relaxed 56 hops among 60 sites, in 39,667 force calls. The path repeats after 11.4 Å. DFT was run at 2 of its 6 tops, and at 6 of rival paths.", "highest_top": {"energy_above_the_free_gas_eV": {"r²SCAN+rVV10": 0.92, "rev-vdW-DF2": 1.06, "PBE0-D3(BJ)": 1.02, "r²SCAN": 1.21}, "r²SCAN+rVV10": {"it_is": "a converged saddle", "zero-point_energy_above_the_free_gas's_eV": 0.06, "gas's_wavenumbers_per_cm": [200, 220, 280, 310, 2150], "gas's_bonds_Å": [1.138], "nearest_contacts_Å": "O···O 2.55, C···O 2.56, C···O 2.59, O···O 2.65, C···O 2.72, C···O 2.84", "gas's_Bader_charge": -0.04, "from_its_centre_to_the_untouched_film's_nearest_atom_Å": 1.91, "film's_largest_move_Å": "O 0.73", "film's_strain_energy_eV": 0.39, "film's_bonds_changed": "none", "gas's_atoms_from_its_centre_Å": "O 0.23 0.17 -0.40; C -0.30 -0.23 0.53", "film's_atoms_within_4_Å_of_that_centre": "O -1.88 1.78 0.08; O 1.45 -2.09 0.64; O 2.60 0.20 0.52; O -0.90 -2.32 -1.09; O 0.39 2.52 1.31; Si -2.47 0.92 -1.15; O -1.42 0.75 -2.39; O -2.88 -0.55 -0.63; Si 2.29 -1.15 1.71; O 1.65 0.16 2.60; Ti 2.02 1.87 1.73; Si -1.06 3.01 0.72; Ti 0.50 -3.23 -0.38; Si -2.47 -2.11 -0.61; O 1.57 2.77 -1.78; O -2.58 -2.70 0.90"}}, "barrier_to_diffusion_eV": {"r²SCAN+rVV10": 1.25, "rev-vdW-DF2": 1.29, "PBE0-D3(BJ)": 1.26, "r²SCAN": 1.27}, "the_step_across_that_top_in_r²SCAN+rVV10": {"gas's_move_Å": 6.0, "film's_largest_move_Å": 0.5, "smallest_ring_found_that_the_gas_passes_through": "Ti₂Si₄O₆", "top_above_the_minima_on_its_two_sides,_at_the_relaxations'_settings_eV": [1.21, 0.36]}}, "cell 2": {"search": "The potential tried 74 windows and relaxed 49 hops among 55 sites, in 36,956 force calls. The path repeats after 11.8 Å. DFT was run at 2 of its 4 tops, and at 1 of rival paths.", "highest_top": {"energy_above_the_free_gas_eV": {"r²SCAN+rVV10": 0.75, "rev-vdW-DF2": 0.86, "PBE0-D3(BJ)": 0.8, "r²SCAN": 1.01}, "r²SCAN+rVV10": {"it_is": "a converged saddle", "zero-point_energy_above_the_free_gas's_eV": 0.05, "gas's_wavenumbers_per_cm": [90, 140, 250, 290, 2160], "gas's_bonds_Å": [1.138], "nearest_contacts_Å": "C···O 2.40, O···O 2.55, O···O 2.77, O···O 2.84, O···Si 2.93, C···O 3.09", "gas's_Bader_charge": -0.02, "from_its_centre_to_the_untouched_film's_nearest_atom_Å": 1.93, "film's_largest_move_Å": "O 0.47", "film's_strain_energy_eV": 0.43, "film's_bonds_changed": "none", "gas's_atoms_from_its_centre_Å": "O -0.28 0.25 -0.31; C 0.37 -0.34 0.41", "film's_atoms_within_4_Å_of_that_centre": "O -1.76 -0.78 1.42; O 1.78 1.70 -0.74; O 1.14 -0.34 -2.61; Si 2.25 0.50 -1.77; O -0.85 -1.93 -2.03; O -0.65 1.39 2.89; O 3.09 -0.65 -1.03; Ti -1.65 -0.12 3.06; Si 0.25 -1.56 -3.17; Ti -3.35 -1.13 0.70; O -1.68 3.07 1.07; O 0.88 3.23 1.59; Si -0.59 2.88 2.27; Si -2.45 -1.85 -2.30; Ti 1.50 3.50 -0.56; O -3.27 -1.87 -0.93"}}, "barrier_to_diffusion_eV": {"r²SCAN+rVV10": 1.16, "rev-vdW-DF2": 1.22, "PBE0-D3(BJ)": 1.04, "r²SCAN": 1.16}, "the_step_across_that_top_in_r²SCAN+rVV10": {"gas's_move_Å": 5.2, "film's_largest_move_Å": 0.2, "smallest_ring_found_that_the_gas_passes_through": "Ti₃Si₄O₇", "top_above_the_minima_on_its_two_sides,_at_the_relaxations'_settings_eV": [0.66, 1.16]}}, "cell 3": {"search": "The potential tried 75 windows and relaxed 95 hops among 72 sites, in 60,763 force calls. The path repeats after 16.3 Å. DFT was run at 3 of its 7 tops, and at 4 of rival paths.", "highest_top": {"energy_above_the_free_gas_eV": {"r²SCAN+rVV10": 1.07, "rev-vdW-DF2": 1.27, "PBE0-D3(BJ)": 1.12, "r²SCAN": 1.36}, "r²SCAN+rVV10": {"it_is": "a converged saddle", "zero-point_energy_above_the_free_gas's_eV": 0.06, "gas's_wavenumbers_per_cm": [180, 230, 270, 300, 2150], "gas's_bonds_Å": [1.139], "nearest_contacts_Å": "C···O 2.46, O···O 2.55, O···O 2.58, O···O 2.64, C···O 2.71, O···Si 2.81", "gas's_Bader_charge": -0.02, "from_its_centre_to_the_untouched_film's_nearest_atom_Å": 2.13, "film's_largest_move_Å": "O 0.35", "film's_strain_energy_eV": 0.41, "film's_bonds_changed": "none", "gas's_atoms_from_its_centre_Å": "O -0.01 0.10 0.48; C 0.02 -0.14 -0.64", "film's_atoms_within_4_Å_of_that_centre": "O 2.39 0.44 -0.35; O -2.47 0.45 -0.12; O 0.64 2.50 -0.63; O 1.10 -2.02 1.43; O -1.68 -1.57 1.67; Si 2.05 1.99 -0.04; Si -0.46 -2.55 1.29; O -0.63 -3.02 -0.26; Ti -2.88 -0.17 1.55; O -1.52 2.07 -2.08; O 1.96 2.18 1.55; O -1.21 -1.81 -2.59; Si -2.76 1.69 -1.10; Si -0.05 2.75 -2.06; O 2.55 -1.95 -1.60; O -2.27 1.15 2.64; Ti 3.61 -0.76 -0.73; Si -1.21 -3.17 -1.75; O 0.83 2.11 -3.24"}}, "barrier_to_diffusion_eV": {"r²SCAN+rVV10": 1.53, "rev-vdW-DF2": 1.6, "PBE0-D3(BJ)": 1.46, "r²SCAN": 1.55}, "the_step_across_that_top_in_r²SCAN+rVV10": {"gas's_move_Å": 5.9, "film's_largest_move_Å": 0.7, "smallest_ring_found_that_the_gas_passes_through": "Ti₃Si₄O₇", "top_above_the_minima_on_its_two_sides,_at_the_relaxations'_settings_eV": [0.79, 0.86]}}, "cell 4": {"search": "The potential tried 72 windows and relaxed 33 hops among 51 sites, in 24,120 force calls. The path repeats after 11.8 Å. DFT was run at 1 of its 6 tops, and at 0 of rival paths.", "highest_top": {"energy_above_the_free_gas_eV": {"r²SCAN+rVV10": 0.96, "rev-vdW-DF2": 1.16, "PBE0-D3(BJ)": 1.07, "r²SCAN": 1.26}, "r²SCAN+rVV10": {"it_is": "a converged saddle", "zero-point_energy_above_the_free_gas's_eV": 0.06, "gas's_wavenumbers_per_cm": [190, 250, 260, 280, 2130], "gas's_bonds_Å": [1.141], "nearest_contacts_Å": "C···O 2.52, O···O 2.58, C···O 2.59, O···O 2.62, C···O 2.75, O···O 2.88", "gas's_Bader_charge": -0.04, "from_its_centre_to_the_untouched_film's_nearest_atom_Å": 2.06, "film's_largest_move_Å": "O 0.50", "film's_strain_energy_eV": 0.46, "film's_bonds_changed": "none", "gas's_atoms_from_its_centre_Å": "O -0.24 0.34 -0.26; C 0.32 -0.46 0.34", "film's_atoms_within_4_Å_of_that_centre": "O 0.16 -1.72 -1.84; O -2.31 -0.15 1.20; O 2.40 0.09 -1.09; O -0.33 1.30 2.36; O 1.16 2.55 -0.05; O -2.37 -1.35 -1.20; Si -1.53 0.25 2.55; Ti 1.64 -0.80 -2.44; Ti 0.21 2.79 1.45; Si -1.37 -1.87 -2.33; Si -3.21 -0.73 0.00; Ti 2.75 1.87 -0.53; O 3.07 1.10 1.34; O -0.98 -1.13 3.24; O 0.72 0.37 -3.50; O 1.78 -0.50 3.18; Si 3.09 -0.23 2.26; O -1.51 -3.19 1.57; O -1.34 3.55 0.95"}}, "barrier_to_diffusion_eV": {"r²SCAN+rVV10": 1.29, "rev-vdW-DF2": 1.43, "PBE0-D3(BJ)": 1.41, "r²SCAN": 1.34}, "the_step_across_that_top_in_r²SCAN+rVV10": {"gas's_move_Å": 7.2, "film's_largest_move_Å": 0.3, "smallest_ring_found_that_the_gas_passes_through": "Ti₃Si₃O₆", "top_above_the_minima_on_its_two_sides,_at_the_relaxations'_settings_eV": [1.23, 0.95]}}, "cell 5": {"search": "The potential tried 72 windows and relaxed 32 hops among 59 sites, in 24,369 force calls. The path repeats after 11.8 Å. DFT was run at 2 of its 9 tops, and at 1 of rival paths.", "highest_top": {"energy_above_the_free_gas_eV": {"r²SCAN+rVV10": 0.84, "rev-vdW-DF2": 1.08, "PBE0-D3(BJ)": 0.94, "r²SCAN": 1.13}, "r²SCAN+rVV10": {"it_is": "a converged saddle", "zero-point_energy_above_the_free_gas's_eV": 0.06, "gas's_wavenumbers_per_cm": [210, 220, 250, 280, 2150], "gas's_bonds_Å": [1.139], "nearest_contacts_Å": "O···O 2.58, C···O 2.60, O···O 2.66, C···O 2.74, C···O 2.77, O···O 2.82", "gas's_Bader_charge": -0.03, "from_its_centre_to_the_untouched_film's_nearest_atom_Å": 1.7, "film's_largest_move_Å": "O 1.03", "film's_strain_energy_eV": 0.36, "film's_bonds_changed": "none", "gas's_atoms_from_its_centre_Å": "O 0.44 -0.22 -0.04; C -0.58 0.29 0.06", "film's_atoms_within_4_Å_of_that_centre": "O -0.77 -2.05 -1.39; O 1.16 2.33 -0.32; O -0.81 -0.77 2.42; O 0.72 1.32 2.23; O 0.07 1.25 -2.45; Si 1.47 1.79 -1.82; O 0.13 -2.84 0.95; Si 1.41 2.43 1.28; Si 0.21 -3.07 -0.63; Si -0.43 0.62 3.11; O 2.58 0.63 -1.82; O -2.85 -0.29 -1.60; Si -2.39 -1.85 -1.29; Si -0.52 -2.37 2.35; O 1.76 -2.88 -1.05; O -2.99 -2.47 0.05"}}, "barrier_to_diffusion_eV": {"r²SCAN+rVV10": 1.4, "rev-vdW-DF2": 1.56, "PBE0-D3(BJ)": 1.44, "r²SCAN": 1.46}, "the_step_across_that_top_in_r²SCAN+rVV10": {"gas's_move_Å": 6.6, "film's_largest_move_Å": 0.8, "smallest_ring_found_that_the_gas_passes_through": "Si₇O₇", "larger_ring_found_around_the_gas_at_the_top": "TiSi₇O₈", "top_above_the_minima_on_its_two_sides,_at_the_relaxations'_settings_eV": [1.16, 0.95]}}}, "notes_on_the_results": {"doubts": ["At cell 1's lowest site, the film has settled 0.05 eV below its first form, even with the gas taken out, so that energy counts from the settled film.", "At cell 3's lowest site, the film has settled 0.09 eV below its first form, even with the gas taken out, so that energy counts from the settled film."]}, "run_times": ["r²SCAN+rVV10 relaxation and vibrations of the free gas, in VASP (2 atoms): 667 s on 16 vCPUs (AMD EPYC).", "single points in r²SCAN+rVV10, then rev-vdW-DF2, then r²SCAN, then PBE0-D3(BJ), in VASP, 18 runs (2 to 110 atoms): 187 to 4,370 s each on 16 vCPUs (AMD EPYC, Intel Xeon).", "r²SCAN+rVV10 relaxation of the film alone, in VASP, 13 runs (108 atoms): 319 to 1,411 s each on 16 vCPUs (AMD EPYC, Intel Xeon).", "the search for sites and paths with the learned potential PET-MAD-S 1.6, 5 runs (110 atoms): 3,761 to 9,866 s each on 16 vCPUs (AMD EPYC).", "r²SCAN+rVV10 relaxation of the gas at a site, in VASP, 17 runs (110 atoms): 335 to 1,705 s each on 16 vCPUs (AMD EPYC, Intel Xeon).", "r²SCAN+rVV10 search for the saddle at a top, in VASP, 22 runs (110 atoms): 617 to 4,472 s each on 16 vCPUs (AMD EPYC, Intel Xeon).", "r²SCAN+rVV10 relaxations from both sides of the highest top, in VASP, 5 runs (110 atoms): 3,083 to 4,407 s each on 16 vCPUs (AMD EPYC).", "single points in r²SCAN+rVV10, in VASP, 10 runs (108 atoms): 444 to 1,008 s each on 16 vCPUs (AMD EPYC, Intel Xeon).", "r²SCAN+rVV10 vibrations of the gas in the held film, in VASP, 10 runs (110 atoms): 1,014 to 1,525 s each on 16 vCPUs (AMD EPYC, Intel Xeon)."]}